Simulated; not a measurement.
{"formula": "KNaPb2As2", "space_group": "P3m1", "property": "effective masses", "method": {"name": "r²SCAN+rVV10 without spin–orbit coupling or phonons, as the bare bands' conductivity masses, averaged over each edge's carriers at 300 K", "program": "The DFT code and BoltzTraP2 26.3.1"}, "notes": ["A carrier's mass is the harmonic mean over directions.", "The distance to the next band is the least at one k-point, among the states within 0.1 eV of the edge.", "Spin–orbit coupling on its heavy atoms can change the masses markedly.", "Coordinates of k are in the reciprocal axes of the conventional cell.", "The remaining notes are on the crystal's structure and ground state.", "The ground state's two gaps alone don't show whether spin–orbit coupling has inverted the bands.", "Without spin–orbit coupling, the gap in r²SCAN+rVV10 of a compound of Pb, Bi or Po can be far wider than the real one, as it is in PbTe and Bi₂Te₃.", "With spin–orbit coupling a gap in r²SCAN+rVV10 is usually too narrow, unless the bands are inverted, so it needn't be nearer the real one than the gap without."], "caution": "Some of these results are doubtful; see the notes after them.", "values": {"electron_mass_mₑ": 0.27, "electron_masses_by_direction_mₑ": {"in the ab plane": 0.23, "along c": 0.43}, "electron_density_of_states_mass_mₑ": 1.1, "effective_density_of_conduction_states_at_300_K_per_cm3": 2.7e+19, "conduction_bottom_at": "near k = (0.34, 0, 0.01)", "distance_to_the_next_conduction_band_eV": 0.5, "hole_mass_mₑ": 0.4, "hole_masses_by_direction_mₑ": {"in the ab plane": 0.6, "along c": 0.24}, "hole_density_of_states_mass_mₑ": 1.4, "effective_density_of_valence_states_at_300_K_per_cm3": 4.2e+19, "valence_top_at": "near k = (0.06, 0.05, 0.01)", "distance_to_the_next_valence_band_eV": 0.63}, "structure": {"cell": {"a": 4.234, "c": 11.655}, "sites": [["K", "1a", 0, 0, 0], ["Na", "1b", "1/3", "2/3", 0.4968], ["Pb", "1c", "2/3", "1/3", 0.2971], ["Pb", "1c", "2/3", "1/3", 0.7618], ["As", "1a", 0, 0, 0.642], ["As", "1b", "1/3", "2/3", 0.179]], "relaxed_in": "r²SCAN+rVV10", "starting_structure": "a calculated one from the Open Quantum Materials Database"}, "ground_state": {"method": "r²SCAN+rVV10", "program": "dft", "energy_above_hull_meV_per_atom": 2, "magnetic_order": "none"}, "notes_on_the_results": {"notes": ["HSE06 puts the conduction bottom at Γ, so the electrons' masses may differ from these.", "Spin–orbit coupling may invert these bands, which would make these masses false."], "on_the_method": {"known_error": "Spin–orbit coupling takes much of this crystal's gap, so these masses can be far off, which our tests don't cover."}}, "run_times": {"this_property": ["r²SCAN+rVV10 single point with band energies, 2 runs (6 atoms, 144 k-points): 11 s (bands at 2 k-points) and 26 s (bands at 50 k-points) on 4 vCPUs (Intel Xeon).", "r²SCAN+rVV10 single point with band energies, 5 runs (6 atoms, 144 k-points): from 11 s (bands at 156 k-points) to 20 s (bands at 320 k-points) on 16 vCPUs (Intel Xeon), summing to 75 s.", "BoltzTraP2, band interpolation and Boltzmann transport (6 atoms, 2 bands, 612 irreducible k-points): 38 s on 4 vCPUs (AMD EPYC).", "Together these used 25 vCPU-minutes."]}}